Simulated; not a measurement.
{"step": "Ru(cymene)(chd)* → Ru(cymene)* + chd*", "abbreviations": {"cymene": "p-cymene, C10H14", "chd": "1,3-cyclohexadiene, C6H8"}, "face": "Ru(0001)", "about": "Part of a network of reactions for the thermal atomic layer deposition of Ru on itself. The slab was cut from the crystal at rev-vdW-DF2's lattice (a = 2.711, c = 4.276 Å), and is 6.4 Å thick, with its lowest 50% of atoms held. In rev-vdW-DF2's tests of this slab with Cl, CO and an adatom, a finer k-mesh than the energies' moved an energy of adsorption by up to 0.01 eV (0.5%), a wider cell (where the site was the same) by 0.01 eV (0.6%), and more held layers by 0.07 eV (3.3%), where the percentages are of those energies' mean size.", "method": "Plane-wave PAW DFT in our DFT code. rev-vdW-DF2 made the structures and vibrations, from starts that learned potentials proposed, and r²SCAN+rVV10, optB88-vdW and RPBE are single points on those structures. optB88-vdW is close kin to rev-vdW-DF2, so their agreement shows little, and RPBE has no dispersion, so it binds large fragments too weakly. A star marks what is adsorbed. Each fragment is alone in its cell on a clean face, where a film that grows is crowded and rough. Energies are electronic, with no zero-point energy unless they say so. The slab is Ru100, with its lowest 50 atoms held, in a cell of 1.59 nm² by 27.5 Å, with a dipole correction. Its k-mesh is 2×2 shifted for structures and 3×3 shifted for energies, which are extrapolated from a Gaussian smearing of 0.2 eV. Each energy had a search for lower electronic states. rev-vdW-DF2's also tested for a magnet, and the other methods have spin only where it found one. Wavenumbers are with the slab held still, so by the reduced mass the stretch of a bond to one of its atoms is too low, by up to about half where that atom is much the lighter. Reactants and products are each at their lowest found, and apart, from runs that aren't among those timed here. For a metal complex that any cycle doses, a whole silane, H2, O2, O3 and N2O, that is only among the forms in which it lands from the gas. Free molecules and solids were relaxed in rev-vdW-DF2 too, in cells and meshes of their own, and each method has one cutoff for them and the slab. Atoms count as bonded within 1.22 times the sum of their covalent radii plus 0.1 Å, and hollows of different stacking aren't told apart.", "search": "The learned potential PET-MAD began 64 scans, and refined the lowest, which it also tried at 24 other places. Another learned potential climbed from 32 copies of the lowest tops. DFT tried 2 of the lowest paths, and a lower one may exist. Moves between sites and conformers are taken to be faster than the step. One calculator jumped between all these structures, which is the likely cause of any warning on its trajectory's energy.", "known_errors": ["Against 15 barriers of small molecules on Ru, Rh, Ir and NiAl, derived from measurements (three are those of functionals that match molecular beams, one of them RPBE), the mean absolute error was 0.41 eV (46% of the mean size) in rev-vdW-DF2, 0.50 (55%) in r²SCAN+rVV10, 0.35 (39%) in optB88-vdW and 0.16 (18%) in RPBE. On average rev-vdW-DF2 put the 7 from the gas 0.56 eV (77%) too low, the 5 splittings on the surface 0.29 eV (31%) too low and the 3 recombinations 0.28 eV (22%) too high. In rev-vdW-DF2, 29 differences between them of over 0.2 eV (0.87 on average) were 58% off, and 86% had the right sign. So rev-vdW-DF2 missed our pass mark (0.2 eV and 25%, with differences under 50% off and 85% right in sign). RPBE met it. Trends between faces are barely tested. No measured case had a halogen, a precursor or a large ligand, or was on Mo or a silicide.", "In all 26 whole reactions that were checked against tabulated enthalpies (of metal halides, carbonyls and RuO₄), all four methods put the way from the gaseous precursor to the film too far uphill, by a mean 1.6 to 1.9 eV a molecule (47% to 57% of the mean size). Their spread doesn't show this error, and how it's shared among the steps is unknown.", "A random 162 steps were searched again on PET-MAD alone, about three times as hard and from another seed. In rev-vdW-DF2 its top was over 0.1 eV lower (about 14% of a typical barrier) in 24, and that much higher in 11. Only 10 of the lower ones were converged saddles that lead to the products, and those were at most 0.5 eV lower.", "As a test of the program alone, VASP made r²SCAN+rVV10 single points on the same structures for 1099 steps of smaller fragments without spin. Its barriers differed from our DFT code's by a mean 0.004 eV (0.6% of their mean size), and by at most 0.03."], "outcome": "On the lowest proposed path DFT couldn't converge this step's saddle, so the barrier is only an estimate, which may be too high or too low. The top is no stationary point: DFT relaxed it with its reacting coordinates held where PET-MAD's path was highest, and with springs on any other bond within the adsorbate that was about to part. Its distances from the slab were held too, as a first relaxation slid away from that point or was otherwise unsound. ", "reaction_energy_eV": {"rev-vdW-DF2": -2.46, "r²SCAN+rVV10": -2.63, "optB88-vdW": -2.5, "RPBE": -2.46, "range": "0.17 eV, 7% of their mean size (0.17 eV without RPBE)", "signs": "agree"}, "in_rev-vdW-DF2": {"apart": {"Ru(cymene)(chd)*": "C to 1 Ru (×3); H to 1 Ru", "Ru(cymene)*": "Ru to 3 Ru", "chd*": "C to 1 Ru (×3); C to 2 Ru; H to 1 Ru"}, "at_the_top": {"bonds_to_the_slab_Å": {"C26–Ru(s)": [2.17], "C28–Ru(s)": [2.25, 2.31, 2.38], "H29–Ru(s)": [1.83], "C30–Ru(s)": [2.21]}, "own_bonds_Å": {"Ru1–C6": 2.22, "C2–C6": 1.5, "Ru1–C7": 2.28, "C6–C7": 1.43, "Ru1–C9": 2.3, "C7–C9": 1.41, "Ru1–C11": 2.27, "C9–C11": 1.43, "C11–C12": 1.52, "C12–C14": 1.53, "C12–C18": 1.53, "Ru1–C22": 2.24, "C11–C22": 1.43, "Ru1–C24": 2.2, "C6–C24": 1.43, "C22–C24": 1.42, "Ru1–C26": 2.1, "Ru1–C28": 2.24, "C26–C28": 1.5, "Ru1–H29": 2.02, "C28–H29": 1.25, "C28–C30": 1.47, "C30–C32": 1.52, "C32–C35": 1.53, "Ru1–C38": 2.18, "C26–C38": 1.45, "C35–C38": 1.51}, "bader_charge_e": -0.07, "bader_charges_e": {"Ru1": 0.63, "C2": 0.03, "C6": -0.06, "C7": -0.07, "C9": -0.09, "C11": -0.08, "C12": 0.08, "C14": 0.01, "C18": 0.03, "C22": -0.09, "C24": -0.08, "C26": -0.29, "C28": -0.32, "C30": -0.14, "C32": 0.05, "C35": 0.05, "C38": -0.1}, "work_function_eV": {"clean": 5.29, "with_it": 3.81}, "d_band_centre_of_the_bonded_atoms_when_clean_eV": -1.46, "largest_move_of_a_slab_atom_Å": 0.09}}, "notes": ["Ru(cymene)(chd)* is taken as it lands from the gas, with no full bond from its Ru to the slab. A form with one may be much lower, and may be the one in which it lands on another face.", "Whatever has over nine atoms other than H is in a wider cell than the rest. Each energy is taken against its own cell's clean slab.", "In RPBE the reactant lies above the free molecule at this structure, so that method's rates here mean little."], "run_times": ["a search for a fragment's poses with the learned potential PET-MAD (139 atoms): 688 s on 16 vCPUs (AMD EPYC).", "a search for a step's saddles with the learned potential PET-MAD (139 atoms): 8,136 s on 16 vCPUs (AMD EPYC).", "rev-vdW-DF2 search for a saddle and its ends in our DFT code, with the learned potential PET-MAD choosing the steps, 3 runs (139 atoms): 961 to 18,552 s each on 16 vCPUs (AMD EPYC).", "rev-vdW-DF2 relaxation of a slab in our DFT code (100 atoms): 82 s on 16 vCPUs (AMD EPYC).", "rev-vdW-DF2 single point on a slab in our DFT code, with a search for lower electronic states, 2 runs (100 atoms): 43 to 1,062 s each on 16 vCPUs (AMD EPYC).", "r²SCAN+rVV10 single point on a slab in our DFT code, with a search for lower electronic states, 2 runs (100 to 139 atoms): 330 to 611 s each on 16 vCPUs (AMD EPYC).", "optB88-vdW single point on a slab in our DFT code, with a search for lower electronic states, 2 runs (100 to 139 atoms): 94 to 173 s each on 16 vCPUs (AMD EPYC).", "RPBE single point on a slab in our DFT code, with a search for lower electronic states, 2 runs (100 to 139 atoms): 73 to 130 s each on 16 vCPUs (AMD EPYC, Intel Xeon).", "searches for saddles and their ends with a learned potential, and not DFT (139 atoms): 28 s on one shared H100.", "rev-vdW-DF2 relaxation of a held top in our DFT code, with the learned potential PET-MAD choosing the steps, 2 runs (139 atoms): 201 to 374 s each on 16 vCPUs (AMD EPYC).", "a run of our DFT code that needed more memory (139 atoms): 1,262 s on 16 vCPUs (AMD EPYC).", "rev-vdW-DF2 single point on a slab in our DFT code, with a search for lower electronic states (139 atoms): 679 s on 32 vCPUs (Intel Xeon).", "rev-vdW-DF2 force constants of an adsorbate by finite differences in our DFT code, 7 runs (139 atoms): 1,503 to 2,529 s each on 16 vCPUs (AMD EPYC, Intel Xeon)."]}